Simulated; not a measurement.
{"formula": "LiScGeSe3", "space_group": "P2_1/m", "property": "relaxed structure and formation energy", "method": {"name": "r²SCAN+rVV10", "program": "dft", "known_error": "On layered crystals in our tests, it missed measured formation enthalpies by 0.08 eV per atom and volumes by 1.9% on average. Its competing phases and elements may have used any of our builds. Put on one zero, their energies agreed within 0.13 meV per atom in nine of ten, but about one magnetic run in fifty ended in another state."}, "notes": ["The hull is built from a list of measured and predicted phases of these elements, in the same method. Most of those were relaxed by a learned potential and then loosely by DFT, which in a few left the potential's cell as it was.", "In our tests the cohesive energies of 22 transition metals missed by 0.4 eV per atom on average, and a compound carries its elements' errors in proportion.", "A label such as Se1 counts that element's sites, in the structure's order.", "The formation energy is relative to bcc Li, hcp Sc (ferromagnetic in r²SCAN+rVV10, unlike the real metal; the moments lower that metal by about 40 meV per Sc atom), diamond Ge and trigonal Se.", "Our list of phases has no other structure of this formula, so none was compared.", "The gap in r²SCAN+rVV10 is typically 20 to 30% too narrow, by our tests."], "caution": "Some of these results are doubtful; see the notes after them.", "values": {"formation_energy_eV_per_atom": -1.279, "energy_above_hull_meV_per_atom": 26, "cohesive_energy_eV_per_atom": 4.28, "band_gap_eV": 1.2, "gap_is_direct": false, "least_direct_gap_eV": 1.29, "density_g_per_cm3": 4.53, "volume_Å3_per_atom": 22.08, "magnetic_order": "none", "dimensions_of_bonding": 2, "is_polar": false, "nearest_neighbours_Å": {"Ge–Se": 2.52, "Sc–Se": 2.69, "Li–Se": 2.7}, "neighbours": {"Li": "6 Se at 2.70 to 2.84 Å [LiSe₆ octahedron]", "Sc": "6 Se at 2.69 to 2.72 Å [ScSe₆ octahedron]", "Ge": "3 Se (1 at 2.52 and 2 at 2.55 Å) and 2 Ge at 2.99 Å [GeSe₃, with angles of 96 and 97°]", "Se1": "3 Li (2 at 2.70 and 1 at 2.77 Å) and 3 Sc (2 at 2.71 and 1 at 2.72 Å)", "Se2": "1 Ge at 2.52 Å, 2 Sc at 2.70 Å and 2 Li at 2.73 Å", "Se3": "2 Ge at 2.55 Å, 1 Sc at 2.69 Å and 1 Li at 2.84 Å"}, "shortest_distances_of_other_pairs_Å": {"Li–Sc": 3.19, "Sc–Ge": 3.6, "Li–Li": 3.8, "Sc–Sc": 3.81}, "lowest_mixture_of_other_formulas": [{"formula": "LiScSe2", "space_group": "Fd-3m", "share_of_atoms": 0.667, "formation_energy_eV_per_atom": -1.837, "structure_is_from": "our own calculations"}, {"formula": "GeSe", "space_group": "R-3m", "share_of_atoms": 0.333, "formation_energy_eV_per_atom": -0.242, "structure_is_from": "Alexandria"}], "energy_above_that_mixture_meV_per_atom": 26}, "structure": {"cell": {"a": 6.416, "b": 3.807, "c": 11.009, "beta": 99.9}, "sites": [["Li", "2e", 0.0393, 0.25, 0.1514], ["Sc", "2e", 0.5417, 0.25, 0.1525], ["Ge", "2e", 0.3789, 0.25, 0.5659], ["Se", "2e", 0.2387, 0.25, 0.9471], ["Se", "2e", 0.676, 0.25, 0.7487], ["Se", "2e", 0.833, 0.25, 0.3599]], "relaxed_in": "r²SCAN+rVV10", "before_relaxation": {"source": "a calculated one from the Open Quantum Materials Database", "space_group": "P2_1/m", "cell": {"a": 6.777, "b": 3.835, "c": 11.397, "beta": 105.2}, "sites": [["Li", "2e", 0.0076, 0.25, 0.1979], ["Sc", "2e", 0.5152, 0.25, 0.1477], ["Ge", "2e", 0.4076, 0.25, 0.5707], ["Se", "2e", 0.2568, 0.25, 0.9239], ["Se", "2e", 0.6992, 0.25, 0.764], ["Se", "2e", 0.7984, 0.25, 0.3692]]}}, "notes_on_the_results": {"notes": ["DFT reaches this structure both by itself and after a learned potential has taken the relaxation's first steps. No distortion of lower symmetry was looked for, except any that an order of spins or orbitals brings, so the crystal may be unstable against one.", "The crystal's relaxation moved far from the starting structure.", "Through its 6 Se, Li shares faces with 2 Sc, edges with 4 Li, and corners with 8 Sc and 4 Ge. Through its 6 Se, Sc shares faces with 2 Li, edges with 4 Sc and 2 Ge, and corners with 8 Li. Through its 3 Se, Ge shares edges with 2 Sc, and corners with 4 Li and 2 Ge (Ge–Se–Ge 96°).", "The strongest bonds, judged by their lengths, form layers, and the shortest contact between those is Ge–Ge at 2.99 Å.", "The GeSe in the mixture lies 29 meV per atom below a measured form, which is in space group Pnma (COD 1528768).", "No moments survive from a start with parallel spins.", "The band gap is indirect, from a point near k = (0.01, 0.07, 0) to the zone-boundary point k = (0.5, 0, −0.5). The least direct gap lies at a point near k = (0.28, 0, −0.04). Here k is in the reciprocal axes of the conventional cell."]}, "run_times": {"relaxation_and_ground_state": ["The learned potential PET-MAD, first guess at the structure, which DFT may not use (12 atoms): 11 s on 4 vCPUs (Intel Xeon).", "r²SCAN+rVV10 single point, 2 runs (12 atoms, 36 k-points, spin-polarised): 18 to 19 s each on 4 vCPUs (Intel Xeon).", "r²SCAN+rVV10 relaxation, 2 runs (12 atoms): 9 s (36 k-points, 8 steps) and 9 s (150 k-points, 2 steps) on 16 vCPUs (Intel Xeon).", "r²SCAN+rVV10 relaxation, 2 runs (12 atoms, 24 k-points): 12 s (3 steps) and 25 s (7 steps) on 4 vCPUs (Intel Xeon).", "r²SCAN+rVV10 single point with band energies, 2 runs (12 atoms, 36 k-points): 7 s (bands at 45 k-points) and 11 s (bands at 101 k-points) on 16 vCPUs (Intel Xeon).", "r²SCAN+rVV10 single point with band energies, 2 runs (12 atoms, 36 k-points): 14 s (bands at 15 k-points) and 17 s (bands at 25 k-points) on 4 vCPUs (Intel Xeon).", "Together these used 17 vCPU-minutes."]}}